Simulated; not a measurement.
{"series": "Selective deposition: Hf(NMe₂)₄ [tetrakis(dimethylamido)hafnium], after SiMe₂(NMe₂)₂ [bis(dimethylamino)dimethylsilane], on two surfaces. The first is each member in turn, and the second is amorphous HfO₂ with 6.7 OH per nm²", "what_changes": "the first surface", "about": "These values are gathered from the members' own records, and the series may have further members that aren't given here. A pair of members is compared in the methods that have both. The methods disagree on it if two put it in opposite orders, each by more than any stated margin, and it's otherwise too close to tell if one is within that margin. Signs are counted likewise. A percentage is null where the mean size is within the margin. Agreement between methods doesn't show that they're right.", "quantities": [{"quantity": "the inhibitor's binding energy on the first clean surface less that on the second, in eV, which is negative where the first binds it more strongly", "methods_and_checks": ["Plane-wave PAW DFT, on periodic slabs. Learned potentials quenched any glass and proposed the poses and paths, and r²SCAN+rVV10 refined the lowest, so it gives the structures, bond lengths and charges. The other functionals' energies are single points on those structures, with hybrids only where the slab has a gap. A lower pose or path may exist, and only a few sorts of first reaction were searched. This method's transition states missed our check against measurements: r²SCAN+rVV10 put 18 of 19, mostly of small molecules on silicon and metals, lower against the gas than experiments do, and was off by 0.38 eV on average (76% of their mean size, or 3.7 decades in a rate at 250 °C), and rev-vdW-DF2 by 0.30 eV (59%). A second check judged r²SCAN+rVV10's mean errors by pass marks that we fixed beforehand. Its measurements are mostly of small molecules, and its desorptions mostly of weakly bound ones, near 200 K. The 55 free-energy barriers to desorption from metals were 22% off, mostly too high, which passes, but is no better than guessing one value for all (rev-vdW-DF2 was 30% off, mostly too low, and misses). Without Au and Ag r²SCAN+rVV10's error is 32%, which would miss. The 31 on bare oxides and graphite were 18% off, which passes (rev-vdW-DF2 was 29% off, and misses). The 20 prefactors of desorption were 1.5 decades off, mostly too high, which only just passes, but is no better than guessing one value for all. The 16 free-energy barriers to a first reaction on metals were 26% off, mostly too low, which misses (rev-vdW-DF2 was 26% off, mostly too low, and misses). The 14 free-energy barriers to a layer's decomposition on metals were 51% off, mostly too high, which misses, and is no better than guessing one value for all (rev-vdW-DF2 was 50% off, and misses). The worst was four times too high, in a perfect layer that left its fragments no free site, and 3 more layers gave no value. The 10 chances that a precursor reacts at a collision were 4.2 decades off, too high in 8, which misses, and is no better than guessing one value for all (rev-vdW-DF2 was 4.0 decades off, too high in 8, and misses). About half of those references are our estimates from the dose that saturates a face, whereas the calculation is for its best site. The 12 chances that H₂ or CH₄ reacts at a collision with a metal were 1.6 decades off, too high in 12, which passes (rev-vdW-DF2 was 1.0 decades off, too high in 10, and passes). The 43 full layers' densities were 27% off, which misses. On metals the outcome was right for 42 of 43 molecules that react on heating, and 18 of 27 that leave whole, which misses. Another 5 of its slowest cases hadn't ended. No rate was checked for a precursor of Mo, Ru or Hf, on a native oxide, or for any precursor on a layer. These are calculated steps on ideal slabs, and no forecast of whether or where a film grows, even where the methods agree. A rule that we built on such steps called 22 of 50 published cases of selective deposition rightly (44%), where always saying “no selectivity” gets 25."], "members": [{"member": "Cu₂O(100) with 5.6 bridging OH per nm² (a model of copper's native oxide)", "r²SCAN+rVV10": 0.17, "rev-vdW-DF2": 0.09, "optB88-vdW": 0.16, "HSE06-D3(BJ)": 0.26}, {"member": "TiN(111), with a full layer of O in the places of the next N, and H on one O in three", "note": "Our oxidised TiN ends in a closed, ordered layer, in which each O is bonded to three Ti, with no terminal OH or open Ti. In r²SCAN+rVV10 at 250 °C, eight inhibitors reacted 3 to 26 decades more slowly on it than on our amorphous TiO₂, so a real, disordered oxide on TiN may be far more reactive.", "r²SCAN+rVV10": 0.03, "rev-vdW-DF2": -0.13, "optB88-vdW": -0.06}, {"member": "a disordered RuO₂ layer on Ru(0001), with 3.8 OH per nm² (a model of ruthenium's native oxide)", "note": "Its binding on oxidised Ru has these doubts. The face has rearranged under the bound molecule, in that 1 of its Ru–O bonds parted. The binding includes that, and no barrier to it was searched for. In r²SCAN+rVV10 the sizes of the face's moments grow by 4 μB in all under the bound molecule, and the binding includes that change.", "r²SCAN+rVV10": -0.77, "rev-vdW-DF2": -0.49, "optB88-vdW": -0.41}, {"member": "amorphous MoO₃ with 4.1 OH per nm² (a model of molybdenum's native oxide)", "note": "Its binding on oxidised Mo has these doubts. In r²SCAN+rVV10 both the bound molecule and the face have gained spin, so an electron has probably moved between them, and the binding includes that. The bound molecule is an ion, with a Bader charge of +1.0 e and no bond to the face. D3's coefficients for Mo switch near these structures, by a step of about 0.17 eV for each such atom, so HSE06-D3(BJ)'s values are less sure.", "r²SCAN+rVV10": -0.1, "rev-vdW-DF2": -0.13, "optB88-vdW": -0.15, "HSE06-D3(BJ)": -0.05}, {"member": "bare C54-TiSi₂(001)", "r²SCAN+rVV10": -0.04, "rev-vdW-DF2": -0.26, "optB88-vdW": -0.05}, {"member": "bare Co(0001)", "note": "Its binding on Co(0001) has these doubts. The bound molecule comes within 2.8 Å of its periodic image, so its energy includes that contact.", "r²SCAN+rVV10": -0.19, "rev-vdW-DF2": -0.15, "optB88-vdW": 0.03}, {"member": "bare Mo(110)", "note": "Its binding on Mo(110) has these doubts. The bound molecule comes within 3.0 Å of its periodic image, so its energy includes that contact.", "r²SCAN+rVV10": -0.6, "rev-vdW-DF2": -0.6, "optB88-vdW": -0.2}, {"member": "bare Pt(111)", "note": "Its binding on Pt(111) has these doubts. The program warned of the electronic state or energy of the bound molecule (unconfirmed nonmagnetic state).", "r²SCAN+rVV10": -0.85, "rev-vdW-DF2": -0.63, "optB88-vdW": -0.4}, {"member": "bare Ru(0001)", "r²SCAN+rVV10": -0.84, "rev-vdW-DF2": -0.67, "optB88-vdW": -0.39}, {"member": "bare TiN(100)", "r²SCAN+rVV10": -0.2, "rev-vdW-DF2": -0.22, "optB88-vdW": -0.13}, {"member": "bare W(110)", "r²SCAN+rVV10": -0.71, "rev-vdW-DF2": -0.65, "optB88-vdW": -0.35}, {"member": "bare cubic TaN(100), distorted", "note": "Its binding on TaN(100) has these doubts. The single point of the bound molecule has a force of 0.11 eV/Å, where the run that made its structure had 0.01. That run had no spin, and the single point has moments. Our TaN(100) has only three planes, which may be too few. ", "r²SCAN+rVV10": -1.29, "rev-vdW-DF2": -1.1, "optB88-vdW": -0.97}, {"member": "wurtzite CoO(0001) with 5.7 bridging OH per nm² (a model of cobalt's native oxide)", "note": "Its binding on oxidised Co has these doubts. The face has rearranged under the bound molecule, in that 2 of its Co–O bonds parted. The binding includes that, and no barrier to it was searched for. On the cobalt oxide, rev-vdW-DF2 and optB88-vdW nearly close the slab's gap (to 0.1 and 0.2 eV, against 0.9 in r²SCAN+rVV10 and 2.6 in HSE06-D3(BJ)), so their values there deserve less trust. For two layers' loss by heat they put the products 0.4 to 1.1 eV (18 to 36%) below r²SCAN+rVV10's, where HSE06-D3(BJ) put them 0.3 eV above.", "r²SCAN+rVV10": 0.11, "rev-vdW-DF2": 0.25, "optB88-vdW": 0.29, "HSE06-D3(BJ)": 0.39}]}]}